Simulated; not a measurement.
{"formula": "BaAgSeF", "space_group": "P4/nmm", "property": "infrared spectrum", "method": {"name": "r²SCAN, from the harmonic vibrations at Γ and the Born charges", "program": "dft", "known_error": "In our tests of r²SCAN on 200 measured infrared and Raman lines of 41 crystals, half of the frequencies were within 1.6% and nine in ten within 7%, soft ones worst, but no intensity was compared with a measurement."}, "notes": ["By symmetry, the optical modes are 2A1g + 2B1g + 4Eg, seen in Raman spectra alone; and 3A2u + 3Eu, seen in infrared spectra alone.", "The lines are at their harmonic, transverse frequencies. Stability away from Γ wasn't calculated. Only some are described one by one, mostly the strongest. Intensities are areas, averaged over directions and for a mole of the formula as it's written. A relative one has the largest as 100. Brackets give the direction of the field that is absorbed. Only the main shares of the kinetic energy are given. A line with no motion named may still stretch bonds.", "The remaining notes are on the crystal's structure and ground state.", "r²SCAN puts Cu's and Ag's filled d levels too high, so such a compound's gap is typically 0.6 to 1.1 eV too narrow, and can close."], "caution": "Some of these results are doubtful; see the notes after them.", "values": {"infrared_active_lines": 6, "strongest_line_cm-1": 201, "its_intensity_km_per_mol": 291, "total_intensity_km_per_mol": 918, "highest_polar_longitudinal_frequency_cm-1": 338, "lines": [{"frequency_cm-1": 49, "symmetry": "Eu (⊥ c)", "relative_intensity": 3, "raman_active": false, "kinetic_energy": "Ag 64%, Ba 31%"}, {"frequency_cm-1": 76, "symmetry": "A2u (∥ c)", "relative_intensity": 9, "raman_active": false, "kinetic_energy": "Ba 52%, Ag 30%"}, {"frequency_cm-1": 99, "symmetry": "Eu (⊥ c)", "relative_intensity": 77, "raman_active": false, "kinetic_energy": "Se 76%, Ba 18%", "motion": "stretches Ag–Se"}, {"frequency_cm-1": 121, "symmetry": "A2u (∥ c)", "relative_intensity": 34, "raman_active": false, "kinetic_energy": "Se 57%, Ag 37%", "motion": "stretches Ag–Se"}, {"frequency_cm-1": 201, "symmetry": "Eu (⊥ c)", "relative_intensity": 100, "raman_active": false, "kinetic_energy": "F 89%", "motion": "stretches Ba–F"}, {"frequency_cm-1": 268, "symmetry": "A2u (∥ c)", "relative_intensity": 94, "raman_active": false, "kinetic_energy": "F 87%", "motion": "stretches Ba–F"}], "all_absorbing_lines_cm-1": [49, 76, 99, 121, 201, 268], "their_relative_intensities": [3, 9, 77, 34, 100, 94]}, "structure": {"origin_choice": 2, "cell": {"a": 4.354, "c": 9.489}, "sites": [["Ag", "2a", 0.75, 0.25, 0], ["Ba", "2c", 0.25, 0.25, 0.3411], ["Se", "2c", 0.25, 0.25, 0.8185], ["F", "2b", 0.75, 0.25, 0.5]], "relaxed_in": "r²SCAN", "starting_structure": "a calculated one from the Materials Project"}, "ground_state": {"method": "r²SCAN", "program": "dft", "energy_above_hull_meV_per_atom": 0, "magnetic_order": "none"}, "notes_on_the_results": {"notes": ["The second strongest line, at 268 cm⁻¹, is 94% as strong as the strongest, so a small error could make them change places.", "The Born charges, as means over directions and each element's atoms, are 1.02 for Ag, 2.98 for Ba, −2.24 for Se and −1.76 for F."]}, "run_times": {"this_property": ["r²SCAN DFPT Γ-point phonons, permittivity and Born charges with their ground state (8 atoms, 72 k-points, 576-point k-mesh for the field's response in a reduced basis): 2.7 min on 16 vCPUs (Intel Xeon)."]}}